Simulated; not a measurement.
{"material": "amorphous Y₀.₇Mg₀.₃O₁.₃₅ on GaN", "family": "amorphous insulators on GaN and silicon carbide", "design": {"channel": "GaN", "host": "Y", "guest": "Mg", "share": 0.3, "nitrogen": 0}, "what": "one periodic stack of amorphous Y₀.₇Mg₀.₃O₁.₃₅ and GaN(0001), with two interfaces", "formula": "Ga120Mg14Y32H18N120O71", "method": "Quenched from the melt with the learned potential PET-MAD, and partly relaxed in r²SCAN with the channel's inner planes held. The barriers use this stack's line-up, HSE06 edges for the channel, and dielectric-dependent PBE0 edges for the vibrating glass. The channel is two mirrored halves, whose backs are capped with hydrogen and face each other across a gap.", "check_against_measurements": {"summary": "Barriers for holes were compared with 18 photoemission values from three groups, mostly of simple oxides on GaN. A change of insulator within one group's values was 0.63 eV off, against 1.03 eV for predicting no change, but among the metal oxides alone it was hardly better than predicting no change. Barriers for electrons failed the same check (1.6 eV off, no better than no change), and oxynitrides, the interface's own dipole and the other properties are unchecked.", "properties": {"barrier for holes": {"bar": "missed, with an error in a change of 0.63 eV, where 0.5 was allowed and predicting no change gives 1.03", "least_change_taken_as_resolved": "0.65 eV"}}, "failed": {"barrier for electrons": "an error in a change of 1.63 eV, against a bar of 0.50 and 1.60 for predicting no change"}}, "known_limit": "Against 12 measured cases on GaN and SiC, ten of this method's conduction edges were within about 0.8 eV, as often high as low. MgO's was about 3 eV too low, and that of an oxide of Al and Ti 1.5 eV too high. So a change in the barrier for electrons between insulators was no better than predicting none.", "caveats": ["By our own rule, a cell is partly crystallised if its cations' strongest Bragg peak is over half a perfect crystal's. Glassy ones have 0.15 to 0.4 of it, and some lie between.", "The hybrid's gaps of these glasses can miss those of real films by about 2 eV either way. Silica's is 9.9 eV against a measured 8.9 (Afanas'ev and Stesmans, 2000), and MgO's barriers on GaN are 2.3 eV for holes and 0.1 for electrons, against a measured 1.2 and 2.8 (Supardan and colleagues, 2019)."], "quench_ps": 13.8, "partly_crystallised": false, "strongest_bragg_peak_of_the_cations": 0.232, "barriers_ev": {"electrons": 0.764, "holes": 1.724}, "r2scan_gap_at_one_k_point_ev": 2.295, "largest_force_left_ev_angstrom": 0.084, "structure_from_learned_potential": {"lattice_angstrom": [[9.567, 5.524, 0.0], [-9.567, 5.524, 0.0], [0.0, 0.0, 45.726]], "sites_fractional": [["Ga", 0.9891, 0.4891, 0.6134], ["Ga", 0.1605, 0.8245, 0.6133], ["Ga", 0.9986, 0.9956, 0.6138], ["Ga", 0.1637, 0.3356, 0.6116], ["Ga", 0.3301, 0.6599, 0.6154], ["Ga", 0.3273, 0.1586, 0.6126], ["Ga", 0.4951, 0.4966, 0.6144], ["Ga", 0.6692, 0.8293, 0.6138], ["Ga", 0.4908, 0.9886, 0.616], ["Ga", 0.6576, 0.3246, 0.6143], ["Ga", 0.8243, 0.6561, 0.6118], ["Ga", 0.829, 0.1609, 0.6139], ["N", 0.162, 0.6572, 0.6004], ["N", 0.3287, 0.9914, 0.5995], ["N", 0.1628, 0.1646, 0.5997], ["N", 0.3319, 0.4991, 0.5989], ["N", 0.4977, 0.827, 0.6011], ["N", 0.4943, 0.3286, 0.5999], ["N", 0.6601, 0.6605, 0.5988], ["N", 0.8329, 0.9969, 0.5995], ["N", 0.6586, 0.1572, 0.601], ["N", 0.8243, 0.4896, 0.5989], ["N", 0.9948, 0.8271, 0.5998], ["N", 0.9922, 0.3267, 0.5986], ["Ga", 0.1665, 0.6651, 0.5574], ["Ga", 0.3335, 0.9988, 0.557], ["Ga", 0.1662, 0.1664, 0.5568], ["Ga", 0.3339, 0.5008, 0.5567], ["Ga", 0.4996, 0.8326, 0.5578], ["Ga", 0.4998, 0.3334, 0.5572], ["Ga", 0.6653, 0.6658, 0.5567], ["Ga", 0.8334, 0.9998, 0.557], ["Ga", 0.6654, 0.1653, 0.5577], ["Ga", 0.8322, 0.4983, 0.5566], ["Ga", 0.9996, 0.8329, 0.5569], ["Ga", 0.9986, 0.3325, 0.5565], ["N", 0.0, 0.5, 0.5428], ["N", 0.1667, 0.8333, 0.5428], ["N", 0.0, 0.0, 0.5428], ["N", 0.1667, 0.3333, 0.5428], ["N", 0.3333, 0.6667, 0.5428], ["N", 0.3333, 0.1667, 0.5428], ["N", 0.5, 0.5, 0.5428], ["N", 0.6667, 0.8333, 0.5428], ["N", 0.5, 0.0, 0.5428], ["N", 0.6667, 0.3333, 0.5428], ["N", 0.8333, 0.6667, 0.5428], ["N", 0.8333, 0.1667, 0.5428], ["Ga", 0.0, 0.5, 0.5], ["Ga", 0.1667, 0.8333, 0.5], ["Ga", 0.0, 0.0, 0.5], ["Ga", 0.1667, 0.3333, 0.5], ["Ga", 0.3333, 0.6667, 0.5], ["Ga", 0.3333, 0.1667, 0.5], ["Ga", 0.5, 0.5, 0.5], ["Ga", 0.6667, 0.8333, 0.5], ["Ga", 0.5, 0.0, 0.5], ["Ga", 0.6667, 0.3333, 0.5], ["Ga", 0.8333, 0.6667, 0.5], ["Ga", 0.8333, 0.1667, 0.5], ["N", 0.1667, 0.6667, 0.486], ["N", 0.3333, 1.0, 0.486], ["N", 0.1667, 0.1667, 0.486], ["N", 0.3333, 0.5, 0.486], ["N", 0.5, 0.8333, 0.486], ["N", 0.5, 0.3333, 0.486], ["N", 0.6667, 0.6667, 0.486], ["N", 0.8333, 1.0, 0.486], ["N", 0.6667, 0.1667, 0.486], ["N", 0.8333, 0.5, 0.486], ["N", 0.0, 0.8333, 0.486], ["N", 1.0, 0.3333, 0.486], ["Ga", 0.1667, 0.6667, 0.4432], ["Ga", 0.3333, 1.0, 0.4432], ["Ga", 0.1667, 0.1667, 0.4432], ["Ga", 0.3333, 0.5, 0.4432], ["Ga", 0.5, 0.8333, 0.4432], ["Ga", 0.5, 0.3333, 0.4432], ["Ga", 0.6667, 0.6667, 0.4432], ["Ga", 0.8333, 1.0, 0.4432], ["Ga", 0.6667, 0.1667, 0.4432], ["Ga", 0.8333, 0.5, 0.4432], ["Ga", 0.0, 0.8333, 0.4432], ["Ga", 1.0, 0.3333, 0.4432], ["N", 0.0, 0.5, 0.4292], ["N", 0.1667, 0.8333, 0.4292], ["N", 0.0, 0.0, 0.4292], ["N", 0.1667, 0.3333, 0.4292], ["N", 0.3333, 0.6667, 0.4292], ["N", 0.3333, 0.1667, 0.4292], ["N", 0.5, 0.5, 0.4292], ["N", 0.6667, 0.8333, 0.4292], ["N", 0.5, 0.0, 0.4292], ["N", 0.6667, 0.3333, 0.4292], ["N", 0.8333, 0.6667, 0.4292], ["N", 0.8333, 0.1667, 0.4292], ["Ga", 0.0, 0.5, 0.3864], ["Ga", 0.1667, 0.8333, 0.3864], ["Ga", 0.0, 0.0, 0.3864], ["Ga", 0.1667, 0.3333, 0.3864], ["Ga", 0.3333, 0.6667, 0.3864], ["Ga", 0.3333, 0.1667, 0.3864], ["Ga", 0.5, 0.5, 0.3864], ["Ga", 0.6667, 0.8333, 0.3864], ["Ga", 0.5, 0.0, 0.3864], ["Ga", 0.6667, 0.3333, 0.3864], ["Ga", 0.8333, 0.6667, 0.3864], ["Ga", 0.8333, 0.1667, 0.3864], ["N", 0.1667, 0.6667, 0.3724], ["N", 0.3333, 1.0, 0.3724], ["N", 0.1667, 0.1667, 0.3724], ["N", 0.3333, 0.5, 0.3724], ["N", 0.5, 0.8333, 0.3724], ["N", 0.5, 0.3333, 0.3724], ["N", 0.6667, 0.6667, 0.3724], ["N", 0.8333, 1.0, 0.3724], ["N", 0.6667, 0.1667, 0.3724], ["N", 0.8333, 0.5, 0.3724], ["N", 0.0, 0.8333, 0.3724], ["N", 1.0, 0.3333, 0.3724], ["H", 0.3333, 1.0, 0.3501], ["H", 0.1667, 0.1667, 0.3501], ["H", 0.3333, 0.5, 0.3501], ["H", 0.5, 0.8333, 0.3501], ["H", 0.6667, 0.6667, 0.3501], ["H", 0.6667, 0.1667, 0.3501], ["H", 0.8333, 0.5, 0.3501], ["H", 0.0, 0.8333, 0.3501], ["H", 1.0, 0.3333, 0.3501], ["Ga", 0.0057, 0.5071, 0.9989], ["Ga", 0.1788, 0.8424, 0.9972], ["Ga", 0.0099, 0.0069, 0.9995], ["Ga", 0.1785, 0.3419, 0.0014], ["Ga", 0.335, 0.6694, 0.9989], ["Ga", 0.3489, 0.1786, 0.9982], ["Ga", 0.5095, 0.5146, 0.0001], ["Ga", 0.6766, 0.8431, 0.9989], ["Ga", 0.5081, 0.0075, 0.008], ["Ga", 0.6737, 0.3468, 0.0005], ["Ga", 0.8447, 0.6759, 0.0014], ["Ga", 0.841, 0.178, 0.9986], ["N", 0.1722, 0.6745, 0.0132], ["N", 0.3415, 0.0092, 0.0137], ["N", 0.1785, 0.1726, 0.0136], ["N", 0.3427, 0.5109, 0.0151], ["N", 0.5059, 0.8379, 0.013], ["N", 0.5065, 0.3446, 0.0142], ["N", 0.6775, 0.6797, 0.0146], ["N", 0.841, 0.0099, 0.013], ["N", 0.6738, 0.1766, 0.0141], ["N", 0.8418, 0.5074, 0.0148], ["N", 0.0143, 0.8437, 0.014], ["N", 0.0074, 0.34, 0.0137], ["Ga", 0.1669, 0.6676, 0.056], ["Ga", 0.3315, 0.0008, 0.0572], ["Ga", 0.1682, 0.1672, 0.0563], ["Ga", 0.3348, 0.5013, 0.057], ["Ga", 0.5005, 0.8312, 0.0572], ["Ga", 0.5003, 0.3347, 0.0566], ["Ga", 0.6681, 0.6681, 0.0568], ["Ga", 0.8346, 0.0013, 0.0561], ["Ga", 0.6699, 0.1701, 0.0576], ["Ga", 0.8351, 0.5013, 0.057], ["Ga", 0.0023, 0.835, 0.0564], ["Ga", 0.0011, 0.3346, 0.0564], ["N", 0.0, 0.5, 0.0708], ["N", 0.1667, 0.8333, 0.0708], ["N", 0.0, 0.0, 0.0708], ["N", 0.1667, 0.3333, 0.0708], ["N", 0.3333, 0.6667, 0.0708], ["N", 0.3333, 0.1667, 0.0708], ["N", 0.5, 0.5, 0.0708], ["N", 0.6667, 0.8333, 0.0708], ["N", 0.5, 0.0, 0.0708], ["N", 0.6667, 0.3333, 0.0708], ["N", 0.8333, 0.6667, 0.0708], ["N", 0.8333, 0.1667, 0.0708], ["Ga", 0.0, 0.5, 0.1136], ["Ga", 0.1667, 0.8333, 0.1136], ["Ga", 0.0, 0.0, 0.1136], ["Ga", 0.1667, 0.3333, 0.1136], ["Ga", 0.3333, 0.6667, 0.1136], ["Ga", 0.3333, 0.1667, 0.1136], ["Ga", 0.5, 0.5, 0.1136], ["Ga", 0.6667, 0.8333, 0.1136], ["Ga", 0.5, 0.0, 0.1136], ["Ga", 0.6667, 0.3333, 0.1136], ["Ga", 0.8333, 0.6667, 0.1136], ["Ga", 0.8333, 0.1667, 0.1136], ["N", 0.1667, 0.6667, 0.1276], ["N", 0.3333, 1.0, 0.1276], ["N", 0.1667, 0.1667, 0.1276], ["N", 0.3333, 0.5, 0.1276], ["N", 0.5, 0.8333, 0.1276], ["N", 0.5, 0.3333, 0.1276], ["N", 0.6667, 0.6667, 0.1276], ["N", 0.8333, 1.0, 0.1276], ["N", 0.6667, 0.1667, 0.1276], ["N", 0.8333, 0.5, 0.1276], ["N", 0.0, 0.8333, 0.1276], ["N", 1.0, 0.3333, 0.1276], ["Ga", 0.1667, 0.6667, 0.1704], ["Ga", 0.3333, 1.0, 0.1704], ["Ga", 0.1667, 0.1667, 0.1704], ["Ga", 0.3333, 0.5, 0.1704], ["Ga", 0.5, 0.8333, 0.1704], ["Ga", 0.5, 0.3333, 0.1704], ["Ga", 0.6667, 0.6667, 0.1704], ["Ga", 0.8333, 1.0, 0.1704], ["Ga", 0.6667, 0.1667, 0.1704], ["Ga", 0.8333, 0.5, 0.1704], ["Ga", 0.0, 0.8333, 0.1704], ["Ga", 1.0, 0.3333, 0.1704], ["N", 0.0, 0.5, 0.1844], ["N", 0.1667, 0.8333, 0.1844], ["N", 0.0, 0.0, 0.1844], ["N", 0.1667, 0.3333, 0.1844], ["N", 0.3333, 0.6667, 0.1844], ["N", 0.3333, 0.1667, 0.1844], ["N", 0.5, 0.5, 0.1844], ["N", 0.6667, 0.8333, 0.1844], ["N", 0.5, 0.0, 0.1844], ["N", 0.6667, 0.3333, 0.1844], ["N", 0.8333, 0.6667, 0.1844], ["N", 0.8333, 0.1667, 0.1844], ["Ga", 0.0, 0.5, 0.2272], ["Ga", 0.1667, 0.8333, 0.2272], ["Ga", 0.0, 0.0, 0.2272], ["Ga", 0.1667, 0.3333, 0.2272], ["Ga", 0.3333, 0.6667, 0.2272], ["Ga", 0.3333, 0.1667, 0.2272], ["Ga", 0.5, 0.5, 0.2272], ["Ga", 0.6667, 0.8333, 0.2272], ["Ga", 0.5, 0.0, 0.2272], ["Ga", 0.6667, 0.3333, 0.2272], ["Ga", 0.8333, 0.6667, 0.2272], ["Ga", 0.8333, 0.1667, 0.2272], ["N", 0.1667, 0.6667, 0.2412], ["N", 0.3333, 1.0, 0.2412], ["N", 0.1667, 0.1667, 0.2412], ["N", 0.3333, 0.5, 0.2412], ["N", 0.5, 0.8333, 0.2412], ["N", 0.5, 0.3333, 0.2412], ["N", 0.6667, 0.6667, 0.2412], ["N", 0.8333, 1.0, 0.2412], ["N", 0.6667, 0.1667, 0.2412], ["N", 0.8333, 0.5, 0.2412], ["N", 0.0, 0.8333, 0.2412], ["N", 1.0, 0.3333, 0.2412], ["H", 0.3333, 1.0, 0.2635], ["H", 0.1667, 0.1667, 0.2635], ["H", 0.3333, 0.5, 0.2635], ["H", 0.5, 0.8333, 0.2635], ["H", 0.6667, 0.6667, 0.2635], ["H", 0.6667, 0.1667, 0.2635], ["H", 0.8333, 0.5, 0.2635], ["H", 0.0, 0.8333, 0.2635], ["H", 1.0, 0.3333, 0.2635], ["O", 0.1717, 0.0039, 0.9097], ["Y", 0.8626, 0.0421, 0.9333], ["Y", 0.1611, 0.4792, 0.9333], ["O", 0.7151, 0.7705, 0.7138], ["Y", 0.8202, 0.3563, 0.9309], ["O", 0.3199, 0.6013, 0.8956], ["O", 0.2122, 0.3562, 0.9623], ["Mg", 0.2944, 0.821, 0.8006], ["O", 0.6944, 0.8296, 0.6537], ["O", 0.1568, 0.8088, 0.6535], ["O", 0.9737, 0.2894, 0.7881], ["O", 0.7729, 0.9013, 0.7769], ["Mg", 0.7607, 0.6432, 0.8842], ["O", 0.3287, 0.6636, 0.9588], ["Y", 0.1214, 0.9442, 0.8636], ["O", 0.127, 0.7698, 0.7733], ["O", 0.4446, 0.8268, 0.7719], ["Y", 0.026, 0.2629, 0.8706], ["Y", 0.9648, 0.5563, 0.8685], ["O", 0.963, 0.4812, 0.6535], ["O", 0.4236, 0.5967, 0.7126], ["O", 0.0173, 0.0193, 0.9592], ["Y", 0.9348, 0.0817, 0.8001], ["Y", 0.5504, 0.4068, 0.9309], ["O", 0.4526, 0.9237, 0.828], ["O", 0.2774, 0.5214, 0.7811], ["Y", 0.5328, 0.79, 0.6827], ["Mg", 0.0898, 0.7704, 0.7319], ["O", 0.7719, 0.3099, 0.7128], ["O", 0.6234, 0.2171, 0.8286], ["O", 0.198, 0.9443, 0.8182], ["Mg", 0.4777, 0.2684, 0.8716], ["Y", 0.3412, 0.3736, 0.7963], ["O", 0.0008, 0.0601, 0.8462], ["O", 0.5332, 0.4216, 0.7694], ["O", 0.0969, 0.4973, 0.7208], ["Y", 0.2812, 0.9743, 0.6829], ["O", 0.3752, 0.0519, 0.8696], ["O", 0.2149, 0.869, 0.9573], ["O", 0.0051, 0.9987, 0.6551], ["O", 0.797, 0.6322, 0.6513], ["Mg", 0.4021, 0.092, 0.8266], ["O", 0.476, 0.9102, 0.9043], ["O", 0.7331, 0.0196, 0.8246], ["O", 0.2438, 0.2825, 0.7], ["O", 0.374, 0.3232, 0.8995], ["O", 0.2826, 0.8065, 0.7154], ["Mg", 0.1355, 0.1543, 0.7308], ["Mg", 0.7607, 0.9405, 0.7352], ["O", 0.1537, 0.363, 0.651], ["Y", 0.64, 0.4525, 0.8172], ["O", 0.2253, 0.4012, 0.841], ["O", 0.4325, 0.0721, 0.774], ["Mg", 0.5944, 0.068, 0.7971], ["Y", 0.4498, 0.3117, 0.6795], ["Y", 0.9246, 0.3072, 0.7414], ["O", 0.845, 0.5596, 0.9074], ["O", 0.5571, 0.7683, 0.8571], ["Y", 0.3314, 0.7783, 0.8682], ["Y", 0.1351, 0.6284, 0.678], ["O", 0.4108, 0.2752, 0.8287], ["Y", 0.8015, 0.483, 0.6819], ["Mg", 0.4563, 0.9598, 0.7379], ["O", 0.1378, 0.7596, 0.8877], ["Y", 0.8645, 0.805, 0.6787], ["O", 0.3844, 0.1898, 0.9571], ["Mg", 0.0099, 0.7161, 0.8115], ["Mg", 0.7222, 0.7112, 0.9425], ["O", 0.1637, 0.6771, 0.8311], ["Y", 0.215, 0.0076, 0.7723], ["Y", 0.026, 0.7868, 0.9299], ["O", 0.6788, 0.366, 0.9611], ["O", 0.6148, 0.9684, 0.7151], ["Y", 0.4428, 0.525, 0.8669], ["O", 0.3191, 0.1348, 0.6525], ["O", 0.5397, 0.5518, 0.9609], ["O", 0.5963, 0.6236, 0.9073], ["O", 0.598, 0.2296, 0.9029], ["O", 0.4675, 0.4811, 0.6544], ["O", 0.8636, 0.5161, 0.81], ["Y", 0.3749, 0.0269, 0.9222], ["O", 0.4789, 0.9651, 0.6574], ["O", 0.4674, 0.1284, 0.7104], ["Y", 0.2035, 0.1895, 0.9349], ["O", 0.7956, 0.0786, 0.8877], ["O", 0.8566, 0.8447, 0.9054], ["O", 0.724, 0.2274, 0.771], ["O", 0.005, 0.5002, 0.9587], ["O", 0.5266, 0.5754, 0.8169], ["O", 0.618, 0.4455, 0.7107], ["Y", 0.023, 0.1835, 0.6746], ["Y", 0.6154, 0.0856, 0.8677], ["O", 0.6346, 0.3046, 0.6554], ["O", 0.831, 0.157, 0.6547], ["Y", 0.5936, 0.2848, 0.7445], ["O", 0.8228, 0.1845, 0.9584], ["O", 0.8644, 0.6983, 0.9622], ["O", 0.9376, 0.3608, 0.8438], ["O", 0.9128, 0.7457, 0.8501], ["O", 0.9994, 0.4255, 0.8987], ["O", 0.3298, 0.6516, 0.6575], ["Y", 0.7889, 0.9067, 0.8641], ["Mg", 0.5837, 0.5802, 0.7295], ["O", 0.6228, 0.4724, 0.8636], ["Y", 0.6565, 0.1366, 0.6806], ["Y", 0.2965, 0.6345, 0.7425], ["Y", 0.5751, 0.7918, 0.8064], ["O", 0.9657, 0.68, 0.7009], ["O", 0.0543, 0.2288, 0.9147], ["Y", 0.1191, 0.4759, 0.8135], ["Y", 0.4884, 0.7372, 0.9275], ["Mg", 0.3113, 0.4726, 0.6768], ["O", 0.1429, 0.9745, 0.7257], ["Mg", 0.8163, 0.314, 0.8095], ["O", 0.9434, 0.1274, 0.7234], ["O", 0.6804, 0.8548, 0.9573], ["O", 0.1584, 0.169, 0.7746]]}, "structure_after_r2scan": {"lattice_angstrom": [[9.567, 5.524, 0.0], [-9.567, 5.524, 0.0], [0.0, 0.0, 45.726]], "sites_fractional": [["Ga", 0.9888, 0.4891, 0.6137], ["Ga", 0.1609, 0.8262, 0.6135], ["Ga", 0.9978, 0.9937, 0.6146], ["Ga", 0.1613, 0.332, 0.6117], ["Ga", 0.3278, 0.6583, 0.6148], ["Ga", 0.3271, 0.1573, 0.6123], ["Ga", 0.493, 0.4961, 0.6143], ["Ga", 0.6671, 0.8281, 0.6135], ["Ga", 0.4905, 0.9856, 0.6154], ["Ga", 0.6564, 0.3236, 0.6141], ["Ga", 0.8222, 0.6541, 0.6122], ["Ga", 0.8265, 0.1602, 0.6142], ["N", 0.1605, 0.6579, 0.6006], ["N", 0.3289, 0.9908, 0.5994], ["N", 0.1612, 0.1617, 0.5998], ["N", 0.3287, 0.4966, 0.5989], ["N", 0.496, 0.8238, 0.6003], ["N", 0.4934, 0.3285, 0.5999], ["N", 0.659, 0.6595, 0.5988], ["N", 0.8328, 0.9967, 0.6], ["N", 0.6575, 0.1566, 0.6008], ["N", 0.8237, 0.4887, 0.599], ["N", 0.9931, 0.8257, 0.6002], ["N", 0.9907, 0.326, 0.5989], ["Ga", 0.1662, 0.6653, 0.5574], ["Ga", 0.3335, 0.9986, 0.5569], ["Ga", 0.1657, 0.1659, 0.5569], ["Ga", 0.3335, 0.5004, 0.5567], ["Ga", 0.4994, 0.8321, 0.5575], ["Ga", 0.4997, 0.3335, 0.5572], ["Ga", 0.6652, 0.6657, 0.5567], ["Ga", 0.8337, 1.0, 0.5572], ["Ga", 0.6654, 0.1653, 0.5576], ["Ga", 0.8321, 0.4983, 0.5567], ["Ga", 0.9992, 0.8327, 0.5571], ["Ga", 0.9983, 0.3325, 0.5567], ["N", 0.0, 0.5, 0.5428], ["N", 0.1667, 0.8333, 0.5428], ["N", 0.0, 0.0, 0.5428], ["N", 0.1667, 0.3333, 0.5428], ["N", 0.3333, 0.6667, 0.5428], ["N", 0.3333, 0.1667, 0.5428], ["N", 0.5, 0.5, 0.5428], ["N", 0.6667, 0.8333, 0.5428], ["N", 0.5, 0.0, 0.5428], ["N", 0.6667, 0.3333, 0.5428], ["N", 0.8333, 0.6667, 0.5428], ["N", 0.8333, 0.1667, 0.5428], ["Ga", 0.0, 0.5, 0.5], ["Ga", 0.1667, 0.8333, 0.5], ["Ga", 0.0, 0.0, 0.5], ["Ga", 0.1667, 0.3333, 0.5], ["Ga", 0.3333, 0.6667, 0.5], ["Ga", 0.3333, 0.1667, 0.5], ["Ga", 0.5, 0.5, 0.5], ["Ga", 0.6667, 0.8333, 0.5], ["Ga", 0.5, 0.0, 0.5], ["Ga", 0.6667, 0.3333, 0.5], ["Ga", 0.8333, 0.6667, 0.5], ["Ga", 0.8333, 0.1667, 0.5], ["N", 0.1667, 0.6667, 0.486], ["N", 0.3333, 1.0, 0.486], ["N", 0.1667, 0.1667, 0.486], ["N", 0.3333, 0.5, 0.486], ["N", 0.5, 0.8333, 0.486], ["N", 0.5, 0.3333, 0.486], ["N", 0.6667, 0.6667, 0.486], ["N", 0.8333, 1.0, 0.486], ["N", 0.6667, 0.1667, 0.486], ["N", 0.8333, 0.5, 0.486], ["N", 0.0, 0.8333, 0.486], ["N", 1.0, 0.3333, 0.486], ["Ga", 0.1667, 0.6667, 0.4432], ["Ga", 0.3333, 1.0, 0.4432], ["Ga", 0.1667, 0.1667, 0.4432], ["Ga", 0.3333, 0.5, 0.4432], ["Ga", 0.5, 0.8333, 0.4432], ["Ga", 0.5, 0.3333, 0.4432], ["Ga", 0.6667, 0.6667, 0.4432], ["Ga", 0.8333, 1.0, 0.4432], ["Ga", 0.6667, 0.1667, 0.4432], ["Ga", 0.8333, 0.5, 0.4432], ["Ga", 0.0, 0.8333, 0.4432], ["Ga", 1.0, 0.3333, 0.4432], ["N", 0.0, 0.5, 0.4292], ["N", 0.1667, 0.8333, 0.4292], ["N", 0.0, 0.0, 0.4292], ["N", 0.1667, 0.3333, 0.4292], ["N", 0.3333, 0.6667, 0.4292], ["N", 0.3333, 0.1667, 0.4292], ["N", 0.5, 0.5, 0.4292], ["N", 0.6667, 0.8333, 0.4292], ["N", 0.5, 0.0, 0.4292], ["N", 0.6667, 0.3333, 0.4292], ["N", 0.8333, 0.6667, 0.4292], ["N", 0.8333, 0.1667, 0.4292], ["Ga", 0.0, 0.5, 0.3864], ["Ga", 0.1667, 0.8333, 0.3864], ["Ga", 0.0, 0.0, 0.3864], ["Ga", 0.1667, 0.3333, 0.3864], ["Ga", 0.3333, 0.6667, 0.3864], ["Ga", 0.3333, 0.1667, 0.3864], ["Ga", 0.5, 0.5, 0.3864], ["Ga", 0.6667, 0.8333, 0.3864], ["Ga", 0.5, 0.0, 0.3864], ["Ga", 0.6667, 0.3333, 0.3864], ["Ga", 0.8333, 0.6667, 0.3864], ["Ga", 0.8333, 0.1667, 0.3864], ["N", 0.1667, 0.6667, 0.3724], ["N", 0.3333, 1.0, 0.3724], ["N", 0.1667, 0.1667, 0.3724], ["N", 0.3333, 0.5, 0.3724], ["N", 0.5, 0.8333, 0.3724], ["N", 0.5, 0.3333, 0.3724], ["N", 0.6667, 0.6667, 0.3724], ["N", 0.8333, 1.0, 0.3724], ["N", 0.6667, 0.1667, 0.3724], ["N", 0.8333, 0.5, 0.3724], ["N", 0.0, 0.8333, 0.3724], ["N", 1.0, 0.3333, 0.3724], ["H", 0.3333, 1.0, 0.3501], ["H", 0.1667, 0.1667, 0.3501], ["H", 0.3333, 0.5, 0.3501], ["H", 0.5, 0.8333, 0.3501], ["H", 0.6667, 0.6667, 0.3501], ["H", 0.6667, 0.1667, 0.3501], ["H", 0.8333, 0.5, 0.3501], ["H", 0.0, 0.8333, 0.3501], ["H", 1.0, 0.3333, 0.3501], ["Ga", 0.0037, 0.5058, 0.999], ["Ga", 0.1776, 0.8416, 0.9973], ["Ga", 0.0087, 0.0057, 0.9992], ["Ga", 0.176, 0.3413, 0.0014], ["Ga", 0.3343, 0.6682, 0.9987], ["Ga", 0.3476, 0.1776, 0.998], ["Ga", 0.5079, 0.5113, 0.9998], ["Ga", 0.674, 0.8416, 0.9989], ["Ga", 0.507, 0.0069, 0.0078], ["Ga", 0.6717, 0.3453, 0.0003], ["Ga", 0.8428, 0.6751, 0.0013], ["Ga", 0.8388, 0.1761, 0.9988], ["N", 0.1714, 0.6734, 0.0131], ["N", 0.3403, 0.0083, 0.0137], ["N", 0.1771, 0.1719, 0.0133], ["N", 0.3417, 0.5096, 0.0149], ["N", 0.5044, 0.8371, 0.0131], ["N", 0.5051, 0.3425, 0.0143], ["N", 0.6755, 0.6782, 0.0144], ["N", 0.8398, 0.0082, 0.0129], ["N", 0.6727, 0.1758, 0.0142], ["N", 0.84, 0.5068, 0.0146], ["N", 0.013, 0.8427, 0.0139], ["N", 0.0053, 0.3389, 0.0138], ["Ga", 0.1668, 0.6675, 0.0559], ["Ga", 0.3314, 0.0008, 0.0571], ["Ga", 0.1681, 0.1671, 0.0561], ["Ga", 0.3348, 0.5013, 0.0568], ["Ga", 0.5003, 0.8311, 0.0571], ["Ga", 0.5, 0.3345, 0.0565], ["Ga", 0.6677, 0.6678, 0.0566], ["Ga", 0.8345, 0.0011, 0.056], ["Ga", 0.6697, 0.1701, 0.0575], ["Ga", 0.8348, 0.5012, 0.0568], ["Ga", 0.0021, 0.8348, 0.0563], ["Ga", 0.0008, 0.3344, 0.0564], ["N", 0.0, 0.5, 0.0708], ["N", 0.1667, 0.8333, 0.0708], ["N", 0.0, 0.0, 0.0708], ["N", 0.1667, 0.3333, 0.0708], ["N", 0.3333, 0.6667, 0.0708], ["N", 0.3333, 0.1667, 0.0708], ["N", 0.5, 0.5, 0.0708], ["N", 0.6667, 0.8333, 0.0708], ["N", 0.5, 0.0, 0.0708], ["N", 0.6667, 0.3333, 0.0708], ["N", 0.8333, 0.6667, 0.0708], ["N", 0.8333, 0.1667, 0.0708], ["Ga", 0.0, 0.5, 0.1136], ["Ga", 0.1667, 0.8333, 0.1136], ["Ga", 0.0, 0.0, 0.1136], ["Ga", 0.1667, 0.3333, 0.1136], ["Ga", 0.3333, 0.6667, 0.1136], ["Ga", 0.3333, 0.1667, 0.1136], ["Ga", 0.5, 0.5, 0.1136], ["Ga", 0.6667, 0.8333, 0.1136], ["Ga", 0.5, 0.0, 0.1136], ["Ga", 0.6667, 0.3333, 0.1136], ["Ga", 0.8333, 0.6667, 0.1136], ["Ga", 0.8333, 0.1667, 0.1136], ["N", 0.1667, 0.6667, 0.1276], ["N", 0.3333, 1.0, 0.1276], ["N", 0.1667, 0.1667, 0.1276], ["N", 0.3333, 0.5, 0.1276], ["N", 0.5, 0.8333, 0.1276], ["N", 0.5, 0.3333, 0.1276], ["N", 0.6667, 0.6667, 0.1276], ["N", 0.8333, 1.0, 0.1276], ["N", 0.6667, 0.1667, 0.1276], ["N", 0.8333, 0.5, 0.1276], ["N", 0.0, 0.8333, 0.1276], ["N", 1.0, 0.3333, 0.1276], ["Ga", 0.1667, 0.6667, 0.1704], ["Ga", 0.3333, 1.0, 0.1704], ["Ga", 0.1667, 0.1667, 0.1704], ["Ga", 0.3333, 0.5, 0.1704], ["Ga", 0.5, 0.8333, 0.1704], ["Ga", 0.5, 0.3333, 0.1704], ["Ga", 0.6667, 0.6667, 0.1704], ["Ga", 0.8333, 1.0, 0.1704], ["Ga", 0.6667, 0.1667, 0.1704], ["Ga", 0.8333, 0.5, 0.1704], ["Ga", 0.0, 0.8333, 0.1704], ["Ga", 1.0, 0.3333, 0.1704], ["N", 0.0, 0.5, 0.1844], ["N", 0.1667, 0.8333, 0.1844], ["N", 0.0, 0.0, 0.1844], ["N", 0.1667, 0.3333, 0.1844], ["N", 0.3333, 0.6667, 0.1844], ["N", 0.3333, 0.1667, 0.1844], ["N", 0.5, 0.5, 0.1844], ["N", 0.6667, 0.8333, 0.1844], ["N", 0.5, 0.0, 0.1844], ["N", 0.6667, 0.3333, 0.1844], ["N", 0.8333, 0.6667, 0.1844], ["N", 0.8333, 0.1667, 0.1844], ["Ga", 0.0, 0.5, 0.2272], ["Ga", 0.1667, 0.8333, 0.2272], ["Ga", 0.0, 0.0, 0.2272], ["Ga", 0.1667, 0.3333, 0.2272], ["Ga", 0.3333, 0.6667, 0.2272], ["Ga", 0.3333, 0.1667, 0.2272], ["Ga", 0.5, 0.5, 0.2272], ["Ga", 0.6667, 0.8333, 0.2272], ["Ga", 0.5, 0.0, 0.2272], ["Ga", 0.6667, 0.3333, 0.2272], ["Ga", 0.8333, 0.6667, 0.2272], ["Ga", 0.8333, 0.1667, 0.2272], ["N", 0.1667, 0.6667, 0.2412], ["N", 0.3333, 1.0, 0.2412], ["N", 0.1667, 0.1667, 0.2412], ["N", 0.3333, 0.5, 0.2412], ["N", 0.5, 0.8333, 0.2412], ["N", 0.5, 0.3333, 0.2412], ["N", 0.6667, 0.6667, 0.2412], ["N", 0.8333, 1.0, 0.2412], ["N", 0.6667, 0.1667, 0.2412], ["N", 0.8333, 0.5, 0.2412], ["N", 0.0, 0.8333, 0.2412], ["N", 1.0, 0.3333, 0.2412], ["H", 0.3333, 1.0, 0.2635], ["H", 0.1667, 0.1667, 0.2635], ["H", 0.3333, 0.5, 0.2635], ["H", 0.5, 0.8333, 0.2635], ["H", 0.6667, 0.6667, 0.2635], ["H", 0.6667, 0.1667, 0.2635], ["H", 0.8333, 0.5, 0.2635], ["H", 0.0, 0.8333, 0.2635], ["H", 1.0, 0.3333, 0.2635], ["O", 0.1653, 0.008, 0.9096], ["Y", 0.8597, 0.0382, 0.9332], ["Y", 0.1575, 0.4826, 0.9331], ["O", 0.6987, 0.7655, 0.7141], ["Y", 0.8148, 0.3483, 0.9314], ["O", 0.3117, 0.6058, 0.8952], ["O", 0.2018, 0.3561, 0.9623], ["Mg", 0.278, 0.8187, 0.8003], ["O", 0.6887, 0.8259, 0.6534], ["O", 0.1576, 0.8187, 0.6537], ["O", 0.9546, 0.2869, 0.7887], ["O", 0.7529, 0.9003, 0.7775], ["Mg", 0.7503, 0.6433, 0.8838], ["O", 0.3287, 0.6647, 0.9586], ["Y", 0.1052, 0.9429, 0.8641], ["O", 0.1077, 0.7659, 0.7743], ["O", 0.4255, 0.8207, 0.7715], ["Y", 0.0136, 0.2617, 0.8707], ["Y", 0.9503, 0.5531, 0.8699], ["O", 0.9655, 0.4859, 0.6538], ["O", 0.4059, 0.5907, 0.7124], ["O", 0.0157, 0.0161, 0.9589], ["Y", 0.9166, 0.081, 0.8004], ["Y", 0.5559, 0.4073, 0.9287], ["O", 0.4372, 0.9195, 0.8273], ["O", 0.2547, 0.5137, 0.7804], ["Y", 0.5228, 0.7866, 0.6816], ["Mg", 0.07, 0.7629, 0.7332], ["O", 0.7542, 0.3013, 0.7132], ["O", 0.6059, 0.2143, 0.8288], ["O", 0.1823, 0.9404, 0.819], ["Mg", 0.4659, 0.267, 0.8706], ["Y", 0.3242, 0.3713, 0.7967], ["O", 0.9854, 0.0576, 0.846], ["O", 0.5159, 0.4177, 0.769], ["O", 0.0776, 0.4996, 0.7213], ["Y", 0.2371, 0.9819, 0.6856], ["O", 0.3632, 0.0478, 0.8696], ["O", 0.2101, 0.8693, 0.9573], ["O", 0.0045, 0.9933, 0.6568], ["O", 0.7887, 0.6253, 0.6514], ["Mg", 0.3858, 0.0879, 0.8269], ["O", 0.4672, 0.9125, 0.9037], ["O", 0.7184, 0.0213, 0.8254], ["O", 0.234, 0.2669, 0.7003], ["O", 0.3684, 0.3246, 0.8996], ["O", 0.2609, 0.8064, 0.7158], ["Mg", 0.1168, 0.1531, 0.7325], ["Mg", 0.7415, 0.935, 0.7355], ["O", 0.1472, 0.3491, 0.6511], ["Y", 0.6238, 0.4516, 0.8165], ["O", 0.21, 0.3991, 0.8409], ["O", 0.4125, 0.0655, 0.7737], ["Mg", 0.577, 0.0668, 0.797], ["Y", 0.4479, 0.3121, 0.6787], ["Y", 0.9083, 0.3056, 0.7419], ["O", 0.8202, 0.5466, 0.9078], ["O", 0.5457, 0.7696, 0.8571], ["Y", 0.3168, 0.7815, 0.8681], ["Y", 0.1357, 0.6412, 0.678], ["O", 0.395, 0.2717, 0.8285], ["Y", 0.7996, 0.479, 0.6824], ["Mg", 0.4357, 0.9544, 0.7368], ["O", 0.1222, 0.7583, 0.8884], ["Y", 0.8472, 0.7964, 0.6791], ["O", 0.3793, 0.1881, 0.957], ["Mg", 0.9943, 0.7103, 0.8124], ["Mg", 0.7103, 0.7044, 0.9432], ["O", 0.1493, 0.6742, 0.8315], ["Y", 0.1949, 0.0037, 0.7736], ["Y", 0.022, 0.7966, 0.9306], ["O", 0.6728, 0.3584, 0.961], ["O", 0.5952, 0.9607, 0.715], ["Y", 0.4311, 0.5261, 0.8668], ["O", 0.3192, 0.1344, 0.652], ["O", 0.5376, 0.541, 0.9607], ["O", 0.5885, 0.6271, 0.9069], ["O", 0.5878, 0.2277, 0.9025], ["O", 0.4616, 0.4813, 0.6542], ["O", 0.8461, 0.5126, 0.809], ["Y", 0.3689, 0.0303, 0.9218], ["O", 0.4868, 0.9535, 0.6555], ["O", 0.4456, 0.1219, 0.7096], ["Y", 0.2032, 0.1963, 0.9346], ["O", 0.7851, 0.0775, 0.8885], ["O", 0.8515, 0.8468, 0.9048], ["O", 0.7058, 0.2244, 0.7712], ["O", 0.9989, 0.496, 0.9589], ["O", 0.5082, 0.5735, 0.8168], ["O", 0.6114, 0.445, 0.7106], ["Y", 0.0095, 0.1769, 0.6754], ["Y", 0.606, 0.0857, 0.8676], ["O", 0.6319, 0.304, 0.6551], ["O", 0.8217, 0.155, 0.6551], ["Y", 0.5752, 0.2787, 0.7442], ["O", 0.8166, 0.1776, 0.9588], ["O", 0.8586, 0.6993, 0.9622], ["O", 0.9204, 0.3589, 0.8446], ["O", 0.9006, 0.7415, 0.8503], ["O", 0.9929, 0.426, 0.8992], ["O", 0.3202, 0.6455, 0.6568], ["Y", 0.7756, 0.9066, 0.8642], ["Mg", 0.5671, 0.5737, 0.7294], ["O", 0.6094, 0.4724, 0.8631], ["Y", 0.6397, 0.1287, 0.6804], ["Y", 0.2809, 0.6315, 0.7423], ["Y", 0.5578, 0.7921, 0.8068], ["O", 0.9566, 0.6838, 0.7002], ["O", 0.0471, 0.2267, 0.9144], ["Y", 0.1022, 0.473, 0.8138], ["Y", 0.484, 0.7433, 0.9259], ["Mg", 0.302, 0.4675, 0.6764], ["O", 0.1132, 0.9678, 0.7279], ["Mg", 0.799, 0.3118, 0.8099], ["O", 0.9267, 0.1266, 0.7241], ["O", 0.6737, 0.8517, 0.9573], ["O", 0.1404, 0.1668, 0.7758]]}, "definitions": "The barrier for holes is the channel's valence edge less the insulator's, and that for electrons is the insulator's conduction edge less the channel's. By our own rule, the glass's valence edge passes over one filled level for every 20 anions, which in oxides usually puts it 0.2 to 0.7 eV under the highest, and with nitrogen can put it further. Its conduction edge passes over up to as many empty levels that are spread over fewer than ten atoms.", "run_times": ["r²SCAN and HSE06 on the channel's crystal (4 atoms): 11 s on 16 vCPUs (Intel Xeon).", "melt, quench and vibrations of the glass with PET-MAD, 6 runs (101 atoms): 1,499 to 1,722 s each on 4 vCPUs (AMD EPYC).", "r²SCAN relaxation of the glass in the DFT code, 6 runs (101 atoms): 136 to 743 s each on 16 vCPUs (AMD EPYC, Intel Xeon).", "levels of the glass in the DFT code, once with HSE06 and twice with dielectric-dependent PBE0, 6 runs (101 atoms): 193 to 607 s each on 16 vCPUs (AMD EPYC, Intel Xeon).", "melt and quench of the insulator on the channel with PET-MAD, 10 runs (285 atoms): 674 to 2,874 s each on 16 vCPUs (AMD EPYC, Intel Xeon).", "r²SCAN relaxation of the stack in the DFT code, 10 runs (375 atoms): 309 to 876 s each on 16 vCPUs (AMD EPYC, Intel Xeon)."]}